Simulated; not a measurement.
{"subject": "A step of wet etching: the Al–N bond of Al(OH)F(H₂O)–NHAl(OH)₂(H₂O), attacked in water by HCl, with 3 further water molecules", "context": "The cluster is a free molecule that stands for one site of AlN, with no lattice to hold it. A metal starts with at most four neighbours here, fewer than it has in many solids, and so may react far more easily than its film. Its levels include its uptake of water, which is taken to be fast, so they aren't like for like with a nonmetal's. It can take up only the case's own few waters, which it shares with any second metal, so it may still have too few. The etchant is met in hydrochloric acid and the SC-2 clean. Clusters and etchants are crossed systematically, so this needn't be a workable etch, and one step's rate isn't a film's etch rate.", "cluster_smiles": "[OH][Al]([OH])(<-[OH2])[NH:2][Al:1]([OH])(<-[OH2])[F]", "etchant_smiles": "[ClH:3]", "numbered_atoms": "1 is the centre, 2 leaves it, and 3 or an atom like it attacks. Protons on N, O, S and halogens are free to move, so the names are of the starting forms.", "total_charge": 0, "method": {"search": "A learned potential (OrbMol-v2), with a correction for the solvent that we fitted to DFT, searched at random for the complexes, intermediates and saddles, with protons passing directly or by way of the other molecules. It kept only paths on which the named etchant breaks the named bond, though a water may bind the centre too, and which leave the cluster's other bonds whole. So an attack by another of the molecules, on another bond or on a capping group may be faster. It also left out structures with a further bridge to a metal, which can be much lower. Most of that search ran on a quicker network that we taught to copy the potential, which then refined the lowest. A second search tried more of the waters on each metal, and other ways of sharing them and their protons, at the minima and saddles of the likelier paths, and a third did so again at those that then seemed to decide the barrier. DFT converged those that seemed clearly lower, and ωB97M-V chose among them. B3LYP-D4 binds each of a metal's ligands about 10 kJ/mol more weakly than ωB97M-V. That, and its liking for H₃O⁺, were then allowed for in choosing those forms, the paths and the side wells. All structures are closed shells, so no path by way of radicals, or of the solid's own electrons and holes, was searched.", "structures_and_vibrations": "B3LYP-D4 in PySCF, in a C-PCM continuum of water with SMD's radii (but at least 2 Å for metals), then converged the lowest candidates, followed each saddle downhill to both its ends by relaxations in short steps, and gave the vibrations, by differences of its forces. Its basis is def2-SVP on H to F, and def2-TZVP on heavier atoms without the main groups' f functions, with diffuse functions on N, chalcogens and halogens. Every structure, vibration and energy here is from DFT or beyond. ", "energies": "Final energies are single points by PySCF, in the def2-TZVPD basis with density fitting, in SMD's continuum of water at 25 °C, with SMD18's radii for Br and I and at least 2 Å for each metal. Elements past Kr have def2's scalar-relativistic core potentials, and there is no other relativity, no spin–orbit coupling and no counterpoise correction. The second continuum is C-PCM, with 1.2 times the van der Waals radii (1.32 Å for H, and at least 2.4 Å for metals) and no surface tensions. The values in a vacuum are on the same structures. There most ions with two or more negative charges don't bind their last electrons, which only the basis holds in. CCSD(T) is a composite estimate of its basis limit in a vacuum, with ωB97M-V's solvation energy added: Hartree–Fock in quadruple zeta, MP2's correlation extrapolated from triple and quadruple zeta (both by PySCF), and Psi4's DLPNO-CCSD(T) less its local MP2 in triple zeta, with its normal cut-offs, but for a tight one on pairs and looser ones on triples. The bases are jun-cc-pV(n+d)Z for H, B to F and Al to Cl, cc-pwCVnZ for the d block, and aug-cc-pwCVnZ less its highest diffuse shell for the heavier p block, with core potentials from Cu on. The d block's outer cores and the heavier p block's d shells are correlated, and other cores are frozen. On 14 small reactions of ours, the local approximation was 0.014 eV (0.6% of their mean size) from canonical CCSD(T) on average, and at most 0.04 eV (3%), and bound every complex a little too weakly.", "charges_and_bond_orders": "Charges, Wiberg's bond orders (both in intrinsic atomic orbitals) and frontier levels are ωB97M-V's in SMD. Atoms are numbered by their lines in that point's own structure, and angles are in degrees.", "free_energies": "A free energy adds to each method's energy the zero-point and thermal terms of a rigid rotor and harmonic oscillator, with Grimme's free-rotor entropy for soft modes, at 1 mol/L. Each state is the lowest arrangement that was found for it, with no symmetry number or entropy of conformers, so values are for one bond. Changes of conformer and of hydrogen bonds, the moves of protons away from an intermediate's centre or within the reactants' and products' complexes, and a metal's uptake of water are all taken to be fast.", "barriers_and_rates": "The barrier is the largest rise in free energy along the path, from the separate reactants, their complex, or any intermediate that is reached before that rise's top. B3LYP-D4, with estimated thermal terms, judges which minima off the path are so reached. But where such a minimum seemed deep enough to raise the barrier, and its way in lay within about 30 kJ/mol of that top, ωB97M-V at 25 °C settles it for all methods. Every method's barrier is along the path that is lowest by ωB97M-V, which needn't be its own lowest. Rates are Eyring's, with no tunnelling or recrossing. The continuum is that of pure water at 25 °C at every temperature, which is a rough stand-in for a hot or concentrated bath, and its own entropy is counted in the energy. Bringing molecules together costs a gas's entropy here, so a barrier from the separate reactants probably grows too fast with temperature, by roughly 15 kJ/mol in 100 K, and these rates give no reliable activation energy."}, "known_errors": "These calculations missed their check against measurements, in every method. On 31 measured rates of molecules in water, ωB97M-V's barriers are 13 kJ/mol (17%) off on average, which is over a hundredfold in rate. It orders 49 of 53 clearly different pairs of molecules' rates rightly, but its differences are about as far off as the measured ones are large. Against 19 etch rates of Si, Ge and their compounds, each taken as one site's barrier, it's 27 kJ/mol (30%) off, and orders only 16 of 21 clear pairs rightly, so it doesn't predict selectivities. Its 22 activation energies are 30 kJ/mol (51%) too low on average. No molecule tested an oxidation, fluoride's attack on Si, or any bond of Si or Ge but Si–O, and nothing tested HfO₂, ZrO₂, a low-k film or any III–V compound but AlN. For metals, ωB97M-V's barriers are 15 kJ/mol (29%) too low on average for eight exchanges on dissolved Al and Ga. Against nine etch rates of metals' oxides they are 44 (54%) too low, and order only 8 of 14 clear pairs rightly. In our own tests, three new searches in place of the one, with an earlier and less thorough way of following them up, moved 102 barriers by 4 kJ/mol (6%) on average, 13 of them by over 10, and by at most 26. Converging and vibrating the structures again in a triple-zeta basis on every atom moved 21 smaller cases' barriers by 1.2 kJ/mol (1.4%) on average, and by at most 4. The forces leave out the grid's response. Adding it, on a finer grid, moved 34 structures' free energies by 0.3 kJ/mol on average (0.4% of a typical barrier), and by at most 3.", "separate_reactants": {"about": "The zero of every level is the cluster alone at 1 mol/L, and the etchant together with its waters at 1 mol/L, each in the continuum. That leaves out the coming together of Cl⁻ and H₃O⁺ from a dilute bath, whose free energy is +22 kJ/mol by ωB97M-V at 1 mol/L, from three waters round each. The cluster's form has NH₂(Al)(Al) and OH(Al) in place of the named form's NH(Al)(Al) and OH₂(Al), since none was found that is clearly lower by ωB97M-V. Its metal has taken up no more water there, so the other levels include any that it then binds.", "cluster": {"centre": "Al6", "centre's_charge": 1.6, "centre's_neighbours": [{"atoms": "Al6–N5", "group": "NH₂(Al), which leaves", "length_ang": 1.918, "bond_order": 0.45, "charge": -1.07, "hydrogen_bonds_accepted": 0}, {"atoms": "Al6–O7", "group": "OH", "length_ang": 1.773, "bond_order": 0.55, "charge": -0.91, "hydrogen_bonds_accepted": 1, "angle_from_the_leaving_atom": 101}, {"atoms": "Al6–O8", "group": "OH", "length_ang": 1.739, "bond_order": 0.66, "charge": -0.99, "hydrogen_bonds_accepted": 0, "angle_from_the_leaving_atom": 112}, {"atoms": "Al6–F9", "group": "F", "length_ang": 1.705, "bond_order": 0.56, "charge": -0.66, "hydrogen_bonds_accepted": 0, "angle_from_the_leaving_atom": 108}], "highest_filled_eV": -10.97, "lowest_empty_eV": 0.445}, "etchant_with_its_waters": {"molecules": "Cl⁻ + H₃O⁺ + 2 H₂O", "highest_filled_eV": -9.665}}, "mechanism": "binding first: the metal takes a new group, beside its waters or in place of one, and the bond breaks afterwards", "lowest_path_found": [{"point": "the reactants' complex", "molecules": "Al₂H₁₃NO₇F⁺ + Cl⁻ + H₂O", "free_energy_at_25_C_kJ_per_mol": {"ωB97M-V": -64.4, "PBE0-D3(BJ)": -53.4, "r²SCAN-D4": -61.5, "LC-ωPBE-D3(BJ)": -59.7, "ωB97M-V in C-PCM": -80.8}, "energy_without_thermal_terms_by_ωB97M-V_kJ_per_mol": -136.7, "centre": "Al6", "centre's_charge": 1.49, "centre's_neighbours": [{"atoms": "Al6–N5", "group": "NH₂(Al), which leaves", "length_ang": 1.98, "bond_order": 0.42, "charge": -1.05, "hydrogen_bonds_accepted": 0}, {"atoms": "Al6–O7", "group": "OH₂", "length_ang": 1.914, "bond_order": 0.37, "charge": -0.74, "hydrogen_bonds_accepted": 0, "angle_from_the_leaving_atom": 89}, {"atoms": "Al6–O8", "group": "OH₂", "length_ang": 1.988, "bond_order": 0.34, "charge": -0.7, "hydrogen_bonds_accepted": 0, "angle_from_the_leaving_atom": 175}, {"atoms": "Al6–F9", "group": "F", "length_ang": 1.755, "bond_order": 0.49, "charge": -0.69, "hydrogen_bonds_accepted": 0, "angle_from_the_leaving_atom": 96}, {"atoms": "Al6–O12", "group": "OH₂", "length_ang": 1.963, "bond_order": 0.35, "charge": -0.72, "hydrogen_bonds_accepted": 0, "angle_from_the_leaving_atom": 92}, {"atoms": "Al6–O13", "group": "OH₂", "length_ang": 1.959, "bond_order": 0.35, "charge": -0.72, "hydrogen_bonds_accepted": 0, "angle_from_the_leaving_atom": 93}]}, {"point": "saddle 1", "what": "Between the two ends of its descents, Al6–Cl10 forms.", "unstable_mode_per_cm": "60i", "that_mode_mostly_changes": ["Al6–Cl10"], "free_energy_at_25_C_kJ_per_mol": {"ωB97M-V": -12.3, "PBE0-D3(BJ)": -6.4, "r²SCAN-D4": -9.8, "LC-ωPBE-D3(BJ)": -8.4, "ωB97M-V in C-PCM": -25.7}, "energy_without_thermal_terms_by_ωB97M-V_kJ_per_mol": -88.5, "centre": "Al6", "centre's_charge": 1.5, "centre's_neighbours": [{"atoms": "Al6–N5", "group": "NH₂(Al), which leaves", "length_ang": 1.922, "bond_order": 0.46, "charge": -1.06, "hydrogen_bonds_accepted": 0}, {"atoms": "Al6–O8", "group": "OH₂", "length_ang": 1.926, "bond_order": 0.38, "charge": -0.73, "hydrogen_bonds_accepted": 0, "angle_from_the_leaving_atom": 96}, {"atoms": "Al6–F9", "group": "F", "length_ang": 1.728, "bond_order": 0.53, "charge": -0.67, "hydrogen_bonds_accepted": 0, "angle_from_the_leaving_atom": 108}, {"atoms": "Al6–Cl10", "group": "Cl", "length_ang": 3.141, "bond_order": 0.2, "charge": -0.76, "hydrogen_bonds_accepted": 1, "angle_from_the_leaving_atom": 159}, {"atoms": "Al6–O12", "group": "OH₂", "length_ang": 1.909, "bond_order": 0.36, "charge": -0.73, "hydrogen_bonds_accepted": 0, "angle_from_the_leaving_atom": 100}, {"atoms": "Al6–O13", "group": "OH₂", "length_ang": 1.903, "bond_order": 0.39, "charge": -0.72, "hydrogen_bonds_accepted": 0, "angle_from_the_leaving_atom": 100}]}, {"point": "intermediate 1", "what": "an intermediate with the bond whole, and a new group other than water on the metal", "molecules": "Al₂H₁₁NO₆ClF + 2 H₂O", "free_energy_at_25_C_kJ_per_mol": {"ωB97M-V": -41.7, "PBE0-D3(BJ)": -31.7, "r²SCAN-D4": -35.1, "LC-ωPBE-D3(BJ)": -41.0, "ωB97M-V in C-PCM": -58.2}, "energy_without_thermal_terms_by_ωB97M-V_kJ_per_mol": -113.1, "centre": "Al6", "centre's_charge": 1.36, "centre's_neighbours": [{"atoms": "Al6–N5", "group": "NH₂(Al), which leaves", "length_ang": 1.999, "bond_order": 0.4, "charge": -1.05, "hydrogen_bonds_accepted": 0}, {"atoms": "Al6–O7", "group": "OH₂", "length_ang": 1.977, "bond_order": 0.33, "charge": -0.72, "hydrogen_bonds_accepted": 0, "angle_from_the_leaving_atom": 87}, {"atoms": "Al6–O8", "group": "OH₂", "length_ang": 1.962, "bond_order": 0.35, "charge": -0.72, "hydrogen_bonds_accepted": 0, "angle_from_the_leaving_atom": 92}, {"atoms": "Al6–F9", "group": "F", "length_ang": 1.76, "bond_order": 0.48, "charge": -0.69, "hydrogen_bonds_accepted": 0, "angle_from_the_leaving_atom": 173}, {"atoms": "Al6–Cl10", "group": "Cl", "length_ang": 2.351, "bond_order": 0.6, "charge": -0.59, "hydrogen_bonds_accepted": 0, "angle_from_the_leaving_atom": 92}, {"atoms": "Al6–O13", "group": "OH₂", "length_ang": 1.96, "bond_order": 0.35, "charge": -0.72, "hydrogen_bonds_accepted": 0, "angle_from_the_leaving_atom": 89}]}, {"point": "saddle 2", "what": "Between the two ends of its descents, Al6–N5 breaks and H27 moves from O13 to O3.", "unstable_mode_per_cm": "67i", "that_mode_mostly_changes": ["N5–Al6"], "free_energy_at_25_C_kJ_per_mol": {"ωB97M-V": 23.2, "PBE0-D3(BJ)": 31.0, "r²SCAN-D4": 22.7, "LC-ωPBE-D3(BJ)": 27.7, "ωB97M-V in C-PCM": 11.5}, "energy_without_thermal_terms_by_ωB97M-V_kJ_per_mol": -41.0, "centre": "Al6", "centre's_charge": 1.42, "centre's_neighbours": [{"atoms": "Al6–N5", "group": "NH₂(Al), which leaves", "length_ang": 3.442, "bond_order": 0.06, "charge": -1.1, "hydrogen_bonds_accepted": 0}, {"atoms": "Al6–O7", "group": "OH₂", "length_ang": 1.905, "bond_order": 0.38, "charge": -0.74, "hydrogen_bonds_accepted": 0, "angle_from_the_leaving_atom": 84}, {"atoms": "Al6–O8", "group": "OH₂", "length_ang": 1.883, "bond_order": 0.4, "charge": -0.72, "hydrogen_bonds_accepted": 0, "angle_from_the_leaving_atom": 71}, {"atoms": "Al6–F9", "group": "F", "length_ang": 1.715, "bond_order": 0.53, "charge": -0.67, "hydrogen_bonds_accepted": 0, "angle_from_the_leaving_atom": 177}, {"atoms": "Al6–Cl10", "group": "Cl", "length_ang": 2.296, "bond_order": 0.65, "charge": -0.56, "hydrogen_bonds_accepted": 0, "angle_from_the_leaving_atom": 85}, {"atoms": "Al6–O13", "group": "OH₂", "length_ang": 1.852, "bond_order": 0.43, "charge": -0.77, "hydrogen_bonds_accepted": 0, "angle_from_the_leaving_atom": 72}], "other_changing_bonds": [{"atoms": "O3–H27", "length_ang": 1.348, "bond_order": 0.29}, {"atoms": "O13–H27", "length_ang": 1.101, "bond_order": 0.53}]}, {"point": "the products' complex", "molecules": "AlH₉NO₄⁺ + AlH₂O₂ClF⁻ + 2 H₂O", "free_energy_at_25_C_kJ_per_mol": {"ωB97M-V": -82.1, "PBE0-D3(BJ)": -75.4, "r²SCAN-D4": -83.4, "LC-ωPBE-D3(BJ)": -79.6, "ωB97M-V in C-PCM": -91.6}, "energy_without_thermal_terms_by_ωB97M-V_kJ_per_mol": -155.5, "centre": "Al6", "centre's_charge": 1.43, "centre's_neighbours": [{"atoms": "Al6–N5", "group": "NH₃(Al), which leaves", "length_ang": 5.892, "bond_order": 0, "charge": -0.8, "hydrogen_bonds_accepted": 0}, {"atoms": "Al6–O7", "group": "OH", "length_ang": 1.754, "bond_order": 0.57, "charge": -0.93, "hydrogen_bonds_accepted": 1}, {"atoms": "Al6–O8", "group": "OH", "length_ang": 1.752, "bond_order": 0.57, "charge": -0.92, "hydrogen_bonds_accepted": 1}, {"atoms": "Al6–F9", "group": "F", "length_ang": 1.718, "bond_order": 0.52, "charge": -0.64, "hydrogen_bonds_accepted": 1}, {"atoms": "Al6–Cl10", "group": "Cl", "length_ang": 2.176, "bond_order": 0.79, "charge": -0.49, "hydrogen_bonds_accepted": 0}]}], "barrier": {"at_25_C_kJ_per_mol": {"ωB97M-V": 87.6, "PBE0-D3(BJ)": 84.4, "r²SCAN-D4": 84.2, "LC-ωPBE-D3(BJ)": 87.5, "ωB97M-V in C-PCM": 92.3}, "range_over_the_methods_kJ_per_mol": 8.1, "that_range_as_percent_of_ωB97M-V's_barrier": 9, "by_ωB97M-V_it_runs": "from the reactants' complex to saddle 2", "its_parts_by_ωB97M-V_kJ_per_mol": {"energy_in_a_vacuum": 106.1, "the_continuum": -10.3, "zero_point_energy": -9.1, "thermal_enthalpy": -0.6, "minus_T_times_entropy": 1.5}, "the_same_rise_by_the_structures'_B3LYP-D4_kJ_per_mol": 81.5}, "rates": [{"celsius": 25, "barrier_by_ωB97M-V_kJ_per_mol": 87.6, "log10_of_the_rate_per_second_with_1_mol_per_L_of_etchant_with_its_parts_together": {"ωB97M-V": -2.6, "PBE0-D3(BJ)": -2.0, "r²SCAN-D4": -2.0, "LC-ωPBE-D3(BJ)": -2.5, "ωB97M-V in C-PCM": -3.4}}, {"celsius": 80, "barrier_by_ωB97M-V_kJ_per_mol": 87.9, "log10_of_the_rate_per_second_with_1_mol_per_L_of_etchant_with_its_parts_together": {"ωB97M-V": -0.1, "PBE0-D3(BJ)": 0.3, "r²SCAN-D4": 0.4, "LC-ωPBE-D3(BJ)": -0.1, "ωB97M-V in C-PCM": -0.8}}], "net_reaction": {"about": "That bond's reaction with the neutral reagent, between separate molecules in the continuum with no explicit water, each at 1 mol/L but for water, which is pure. The form of [OH][Al]([OH])(<-[OH2])[NH][Al]([OH])(<-[OH2])[F] that is used has NH₂(Al)(Al) and OH(Al) in place of the named form's NH(Al)(Al) and OH₂(Al), since none was found that is clearly lower by ωB97M-V. The form of [NH2][Al]([OH])([OH])<-[OH2] that is used has NH₃(Al) and OH(Al) in place of the named form's NH₂(Al) and OH₂(Al), since none was found that is clearly lower by ωB97M-V. Against eight measured equilibria, ωB97M-V's net reactions are 28 kJ/mol (109%) too favourable for the four in which HF replaces a borate's OH, and 6 (47%) off on average for the rest.", "smiles": "Cl + [OH][Al]([OH])(<-[OH2])[NH][Al]([OH])(<-[OH2])[F] >> [NH2][Al]([OH])([OH])<-[OH2] + [OH][Al](<-[OH2])([F])[Cl]", "free_energy_at_25_C_kJ_per_mol": {"ωB97M-V": -68.1, "PBE0-D3(BJ)": -64.2, "r²SCAN-D4": -64.5, "LC-ωPBE-D3(BJ)": -64.7, "CCSD(T)": -71.9, "ωB97M-V in C-PCM": -57.5}, "energy_without_thermal_terms_by_ωB97M-V_kJ_per_mol": -59.8}, "other_saddles_or_held_points": {"about": "These are the structures' own B3LYP-D4 energies, with no thermal terms, above the reactants' complex. None is on the paths above.", "list": [{"between": ["the reactants' complex", "the products' complex"], "is_a_saddle": true, "energy_kJ_per_mol": 103.0, "changing_bonds_ang": ["N–Al 3.05"]}]}, "starts_in_the_search": 11183, "series": ["M(OH)F(H₂O)–NHM(OH)₂(H₂O), in which what changes is the element M", "Al(OH)F(H₂O)–NHAl(OH)₂(H₂O) with each etchant"], "structures_ang": {"the separate cluster": ["O 0.957 2.747 -0.684", "Al 0.878 1.086 -0.197", "O 2.203 0.341 0.637", "O 0.548 0.195 -1.786", "N -0.664 0.599 0.818", "Al -1.328 -1.195 0.680", "O -1.091 -1.520 -1.047", "O -0.530 -2.275 1.784", "F -2.986 -1.183 1.078", "H 1.302 3.404 -0.065", "H 3.103 0.472 0.310", "H -0.138 -0.588 -1.641", "H 0.294 0.703 -2.574", "H -1.426 1.239 0.563", "H -1.068 -2.429 -1.379", "H -0.480 0.797 1.810", "H 0.425 -2.395 1.695"], "the reactants' complex": ["O -3.435 0.891 2.400", "Al -2.050 0.037 1.772", "O -2.532 -0.950 0.378", "O -1.154 -0.999 2.898", "N -0.624 1.139 1.152", "Al 0.945 0.333 0.251", "O -0.238 -0.755 -0.788", "O 2.420 -0.629 -0.672", "F 2.160 1.311 1.057", "Cl 1.273 -2.372 -2.922", "O 0.897 0.667 -3.670", "O 1.073 -1.075 1.613", "O 0.883 1.627 -1.219", "H -3.313 1.464 3.169", "H -3.288 -0.664 -0.154", "H 0.057 -1.409 -1.465", "H -1.561 -1.810 3.231", "H -0.257 1.682 1.941", "H -1.179 -0.945 -0.463", "H 0.050 0.795 -4.126", "H 2.197 -1.233 -1.430", "H 3.161 -0.076 -0.967", "H 0.984 -0.309 -3.560", "H -1.008 1.847 0.517", "H 0.257 -1.155 2.217", "H 1.853 -1.012 2.186", "H 0.871 1.279 -2.166", "H 1.558 2.323 -1.181"], "saddle 1": ["O -3.043 1.342 -1.097", "Al -1.856 0.415 -0.215", "O -2.596 -1.032 0.457", "O -0.963 1.373 0.999", "N -0.441 -0.237 -1.335", "Al 1.318 -0.654 -0.681", "O -0.976 -2.834 1.521", "O 2.091 1.065 -1.076", "F 2.221 -1.348 -1.980", "Cl 4.076 -0.276 0.774", "O 0.731 3.100 -0.187", "O 1.103 -0.148 1.148", "O 1.026 -2.420 -0.033", "H -2.806 2.232 -1.389", "H -3.468 -0.965 0.869", "H -0.772 -2.570 2.431", "H -1.444 1.708 1.770", "H -0.325 0.442 -2.096", "H -1.631 -2.154 1.183", "H 0.021 2.579 0.274", "H 2.978 1.065 -0.646", "H 1.601 1.891 -0.747", "H 0.281 3.579 -0.900", "H -0.803 -1.076 -1.804", "H 0.385 0.551 1.292", "H 1.963 0.127 1.532", "H 1.073 -3.141 -0.679", "H 0.256 -2.613 0.613"], "intermediate 1": ["O -0.527 1.869 -0.686", "Al 0.302 0.776 -1.820", "O 1.658 1.450 -2.684", "O -0.896 0.146 -2.961", "N 0.721 -0.656 -0.639", "Al -0.699 -1.719 0.283", "O -1.486 0.000 0.860", "O 0.272 -1.690 1.987", "F -2.085 -2.507 1.028", "Cl 0.409 -3.736 -0.198", "O 1.104 2.633 1.340", "O 1.285 0.495 2.976", "O -1.701 -1.751 -1.402", "H -1.062 2.601 -1.022", "H 2.388 1.829 -2.175", "H -1.260 0.821 0.324", "H -0.603 -0.138 -3.838", "H 1.296 -1.339 -1.142", "H -2.443 -0.007 1.015", "H 1.961 2.857 0.946", "H 0.971 -2.360 2.052", "H 0.651 -0.826 2.356", "H 0.520 2.396 0.573", "H 1.347 -0.297 0.089", "H 1.217 1.285 2.374", "H 0.821 0.751 3.788", "H -1.497 -1.053 -2.108", "H -2.663 -1.829 -1.316"], "saddle 2": ["O 1.098 2.563 -2.802", "Al 0.614 1.166 -1.849", "O -0.652 0.212 -2.713", "O -0.105 1.834 -0.348", "N 1.761 -0.123 -1.305", "Al -0.667 -1.902 0.363", "O -1.486 -0.197 0.580", "O 0.643 -1.341 1.593", "F -1.893 -2.707 1.251", "Cl 0.645 -3.734 -0.081", "O 0.924 1.192 2.026", "O -1.639 0.740 3.076", "O -1.146 -1.806 -1.424", "H 1.494 2.400 -3.668", "H -1.417 0.665 -3.094", "H -1.033 0.613 0.181", "H -0.580 2.676 -0.395", "H 2.029 -0.910 -1.892", "H -1.660 0.064 1.529", "H 1.803 1.549 2.224", "H 1.483 -1.826 1.625", "H 0.823 -0.357 1.787", "H 0.648 1.563 1.141", "H 2.492 0.032 -0.614", "H -1.667 0.074 3.780", "H -0.696 1.000 3.008", "H -0.987 -0.893 -2.018", "H -0.828 -2.548 -1.961"], "the products' complex": ["O 0.560 -0.982 -0.753", "Al -0.723 0.125 -1.540", "O -1.746 1.000 -0.375", "O -0.752 0.201 -3.304", "N -2.042 -1.432 -1.453", "Al 2.117 1.286 1.714", "O 2.536 -0.006 0.604", "O 1.432 2.505 0.658", "F 0.968 0.779 2.886", "Cl 3.844 2.003 2.826", "O -1.471 -0.247 2.050", "O -0.466 -2.570 1.085", "O 0.562 1.592 -1.582", "H 0.224 -1.681 -0.113", "H -1.506 1.918 -0.192", "H -1.280 -0.448 -3.785", "H 0.194 -2.928 1.698", "H -1.722 -2.276 -1.938", "H -2.272 -1.719 -0.497", "H 0.938 3.251 1.025", "H -2.930 -1.169 -1.892", "H -0.656 0.153 2.413", "H -1.610 0.223 1.185", "H 1.362 -0.568 -0.283", "H -0.865 -1.785 1.550", "H 3.083 -0.740 0.915", "H 1.309 1.531 -2.196", "H 0.909 1.982 -0.708"]}, "run_times": ["search by a learned potential (OrbMol-v2) plus a model of solvation (28 atoms): 626 s on 32 vCPUs (Intel Xeon).", "convergence of saddles, with the descents to their ends, by B3LYP-D4 in C-PCM water, in PySCF, 4 runs (28 atoms): 487 to 772 s each on 16 vCPUs (AMD EPYC).", "relaxation of the lowest candidates by B3LYP-D4 in C-PCM water, in PySCF, 4 runs (28 atoms): 193 to 585 s each on 16 vCPUs (AMD EPYC, Intel Xeon).", "search by a learned potential (OrbMol-v2) plus a model of solvation, 11 runs (11 to 28 atoms): 48 to 984 s each on 16 vCPUs (AMD EPYC, Intel Xeon).", "vibrations by B3LYP-D4 in C-PCM water, in PySCF, 5 runs (28 atoms): 595 to 865 s each on 32 vCPUs (AMD EPYC, Intel Xeon).", "def2-TZVPD single points in PySCF, in four functionals in SMD water, and in ωB97M-V also in C-PCM and a vacuum, 7 runs (28 atoms): 611 to 853 s each on 8 vCPUs (AMD EPYC, Intel Xeon).", "relaxation of the lowest candidates by B3LYP-D4 in C-PCM water, in PySCF (17 atoms): 157 s on 8 vCPUs (AMD EPYC).", "vibrations by B3LYP-D4 in C-PCM water, in PySCF (17 atoms): 214 s on 16 vCPUs (AMD EPYC).", "relaxation of the lowest candidates by B3LYP-D4 in C-PCM water, in PySCF, 4 runs (2 to 11 atoms): 16 to 324 s each on 4 vCPUs (AMD EPYC).", "vibrations by B3LYP-D4 in C-PCM water, in PySCF, 4 runs (2 to 11 atoms): 7 to 170 s each on 4 vCPUs (AMD EPYC, Intel Xeon).", "search by a learned potential (OrbMol-v2) plus a model of solvation, 2 runs (2 to 8 atoms): 9 to 197 s each on 4 vCPUs (AMD EPYC).", "def2-TZVPD single points in PySCF, in four functionals in SMD water, and in ωB97M-V also in C-PCM and a vacuum, 5 runs (2 to 17 atoms): 9 to 362 s each on 4 vCPUs (AMD EPYC, Intel Xeon)."]}